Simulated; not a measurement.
{"material": "amorphous Ti₆₄Hf₁₄Nb₁₃Si₉ oxide", "nominal_atomic_percent": {"Hf": 4.57, "Nb": 4.24, "O": 67.37, "Si": 2.94, "Ti": 20.88}, "how_its_cells_were_made": "The learned potential PET-MAD-S 1.6 cooled 6 melts of about 100 atoms (starting temperature 3000 to 3300 K) at 66 to 74 K/ps, with its pressure corrected to DFT's, to 45% of their starting temperature, and then to 300 K in a few ps. VASP, in r²SCAN+rVV10 without spin, then relaxed each glass's atoms and volume at 0 K. Springs kept the hot anions from pairing. So fast a quench leaves more disorder than a real glass has, and the composition may really crystallise or unmix.", "cell": "Number 6 of 6. One cell's values scatter about the glass's.", "atoms_in_the_cell": {"Hf": 4, "Nb": 6, "O": 67, "Si": 2, "Ti": 20}, "structure": {"method": "A learned potential's quench, last relaxed in r²SCAN+rVV10 by our DFT code.", "cubic_cell_side_angstrom": 10.476, "positions_angstrom": {"Hf": [[9.45, 1.91, 4.23], [9.59, 3.46, 7.18], [5.06, 5.6, 1.07], [7.57, 0.24, 6.55]], "Nb": [[7.9, 2.42, 9.7], [1.69, 4.1, 4.45], [2.23, 4.64, 8.31], [3.89, 8.86, 9.39], [0.63, 9.0, 4.1], [2.26, 1.83, 6.53]], "O": [[7.8, 3.09, 3.55], [8.6, 4.48, 5.63], [9.74, 3.21, 0.0], [6.16, 5.16, 9.96], [10.42, 7.7, 8.38], [7.9, 3.86, 8.3], [7.17, 1.03, 8.35], [6.61, 8.9, 6.28], [7.01, 8.01, 3.6], [9.59, 7.84, 0.6], [7.44, 8.74, 9.49], [5.86, 3.31, 6.76], [8.48, 6.05, 9.48], [2.4, 3.99, 6.42], [2.02, 9.09, 9.36], [1.61, 6.09, 9.8], [2.32, 6.42, 7.37], [1.96, 3.5, 10.1], [9.5, 1.9, 8.53], [3.11, 5.02, 1.13], [1.1, 2.9, 8.03], [6.35, 1.01, 2.21], [6.24, 5.42, 5.19], [5.16, 10.04, 4.07], [2.73, 2.41, 4.69], [3.57, 1.95, 7.81], [4.76, 0.04, 9.57], [8.02, 9.38, 1.82], [5.46, 2.61, 4.19], [1.8, 1.27, 0.44], [3.17, 5.29, 4.23], [4.85, 7.53, 5.25], [1.93, 3.49, 2.63], [4.08, 8.77, 7.55], [3.51, 1.4, 2.42], [0.68, 9.64, 2.14], [6.42, 6.33, 7.75], [8.17, 0.86, 0.21], [3.17, 9.16, 1.12], [6.85, 6.93, 1.06], [4.77, 7.35, 10.05], [4.04, 4.64, 8.51], [9.81, 7.73, 3.62], [10.37, 10.2, 9.84], [5.88, 2.76, 9.38], [2.51, 8.62, 3.74], [1.79, 7.07, 1.82], [5.51, 0.53, 6.61], [9.17, 9.84, 7.29], [0.13, 0.24, 4.48], [8.22, 2.15, 6.01], [7.57, 3.4, 1.05], [0.08, 5.18, 7.8], [1.25, 0.46, 7.33], [0.13, 5.25, 1.11], [8.52, 5.66, 2.81], [4.8, 3.31, 1.2], [0.78, 8.51, 6.04], [7.97, 0.25, 4.41], [9.82, 2.14, 2.28], [0.37, 2.69, 5.59], [10.27, 4.15, 3.66], [8.58, 6.93, 5.81], [0.68, 5.81, 5.17], [3.26, 0.26, 5.57], [4.36, 7.16, 2.47], [5.69, 4.99, 2.82]], "Si": [[3.0, 8.05, 2.3], [1.67, 5.72, 0.93]], "Ti": [[5.28, 1.32, 8.34], [9.32, 3.81, 1.87], [6.87, 3.59, 5.25], [0.57, 2.18, 9.73], [4.15, 1.25, 4.04], [0.7, 6.76, 6.84], [8.64, 9.58, 0.07], [6.86, 9.96, 3.22], [9.37, 5.78, 4.46], [8.12, 7.46, 2.29], [10.1, 6.59, 9.87], [2.97, 2.88, 1.28], [4.68, 9.36, 5.87], [0.29, 9.53, 7.92], [6.25, 2.79, 2.34], [6.91, 6.95, 9.59], [4.78, 6.07, 4.08], [5.95, 4.42, 8.26], [6.82, 7.07, 6.06], [1.43, 9.96, 0.6]]}}, "density": {"method": "The volume that VASP's r²SCAN+rVV10 gave after the learned potential's quench.", "known_error": "It was 4% from the measured density (root mean square) in 45 oxide glasses and dense films.", "g_per_cm3": 4.85}, "thermal_conductivity": {"method": "Calculated by the harmonic theory of Allen and Feldman, in r²SCAN+rVV10 without spin, by our plane-wave PAW DFT code. That relaxed the cell's atoms again at its volume, to 0.003 eV/Å, and found its force constants by perturbation theory, at 500 eV and Γ. They were interpolated to 4×4×4 wavevectors, with the long-ranged forces of the Born charges. A mode's diffusivity sums its couplings to the others by the heat flux, and we gave that sum's delta function a Gaussian's standard deviation of 1.2 meV, which is four spacings of the lower half of the modes. The modes have Bose–Einstein statistics, and the structure is frozen at every temperature. Anharmonicity, the long free paths of sound waves, any electrons' heat and a film's interfaces are left out.", "known_error": "It usually reads low, and it failed its check on films. For about 55 bulk oxide glasses at room temperature, it gave a median 0.8 of the measured value, and 0.65 to 1.1 for eight in ten. About a quarter of those were measured as diffusivities, which we multiplied by our own heat capacities. For 19 oxide and nitride films the median was 0.8 too, but that range was 0.5 to 1.6, and it predicted the changes between one laboratory's films no better than assuming none. In–Zn and In–Ga–Zn oxides read 0.45 to 0.75, and no oxide of Hf or Zr could be checked. Other temperatures are nearly unchecked, and the cold values can be much lower still, as Si₃N₄'s was at 100 K.", "at_300_k_w_per_m_k": 1.03, "along_x_y_and_z_at_300_k_w_per_m_k": [1.02, 1.05, 1.03], "by_temperature_w_per_m_k": {"100 K": 0.454, "150 K": 0.669, "200 K": 0.83, "250 K": 0.947, "300 K": 1.03, "400 K": 1.14, "500 K": 1.2, "600 K": 1.24}}, "dielectric_response": {"method": "Perturbation theory in r²SCAN+rVV10 by our DFT code, on a shifted 2×2×2 mesh, with the ions' part from the harmonic modes at Γ. One soft mode can dominate that part in a cell.", "known_error": "These weren't themselves checked against measurements. In 356 oxide cells both constants were a median 2% above those of a method in VASP, whose static constant erred by about 25% against measured oxides. That one was 1.6 to 1.8 times too high for five of nine films with much La or Zr, and only 0.4 to 0.6 of the four highest measured constants, those of Nb₂O₅, SrTa₂O₆, LaLuO₃ and a bismuth borate.", "electronic_dielectric_constant": 5.27, "static_dielectric_constant": 29.4, "mean_born_charges_e": {"Hf": 5.39, "Nb": 6.43, "O": -2.59, "Si": 3.7, "Ti": 5.3}}, "run_times": ["r²SCAN+rVV10 relaxation, perturbation theory with a field and Allen–Feldman sums in our DFT code (99 atoms): 607 s on 16 vCPUs (AMD EPYC)."]}